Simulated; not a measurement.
{"formula": "La3RhIn3Si2", "space_group": "P-62m", "property": "relaxed structure and formation energy", "method": {"name": "r²SCAN", "program": "dft", "known_error": "On alloys and other crystals with few anions or none in our tests, it missed measured formation enthalpies by 0.05 eV per atom and volumes by 1.5% on average. Its competing phases and elements may have used any of our builds. Put on one zero, their energies agreed within 0.13 meV per atom in nine of ten, but about one magnetic run in fifty ended in another state."}, "notes": ["A learned potential took the relaxation's first steps, and DFT finished it. No distortion of lower symmetry was looked for, except any that an order of spins or orbitals brings, so the crystal may be unstable against one.", "The hull is built from a list of measured and predicted phases of these elements, in the same method. Most of those were relaxed by a learned potential and then loosely by DFT, which in a few left the potential's cell as it was.", "In our tests the cohesive energies of 22 transition metals missed by 0.4 eV per atom on average, and a compound carries its elements' errors in proportion.", "The states at the Fermi level are averaged over about 0.1 eV.", "The formation energy is relative to double hcp La, fcc Rh, tetragonal In and diamond Si.", "Our list of phases has no other structure of this formula, so none was compared."], "values": {"formation_energy_eV_per_atom": -0.77, "energy_above_hull_meV_per_atom": 78, "cohesive_energy_eV_per_atom": 4.52, "band_gap_eV": 0.0, "states_at_fermi_level_per_eV_per_atom": 0.28, "unenhanced_sommerfeld_coefficient_mJ_per_K2_per_mol_of_atoms": 0.66, "density_g_per_cm3": 7.02, "volume_Å3_per_atom": 24.18, "magnetic_order": "none", "dimensions_of_bonding": 3, "is_polar": false, "nearest_neighbours_Å": {"Rh–In": 2.87, "In–Si": 2.91, "La–Rh": 3.03}, "neighbours": {"La": "1 Rh at 3.03 Å, 4 Si at 3.20 Å, 6 In (4 at 3.47 and 2 at 3.48 Å) and 4 La at 3.93 Å", "Rh": "6 In at 2.87 Å and 3 La at 3.03 Å", "In": "2 Rh at 2.87 Å, 2 Si at 2.91 Å, 2 In at 3.09 Å and 6 La (4 at 3.47 and 2 at 3.48 Å)", "Si": "3 In at 2.91 Å and 6 La at 3.20 Å"}, "lowest_mixture_of_other_formulas": [{"formula": "La3In5", "space_group": "Cmcm", "share_of_atoms": 0.444, "formation_energy_eV_per_atom": -0.686, "structure_is_by_analogy": true}, {"formula": "La2RhSi3", "space_group": "P6/mmm", "share_of_atoms": 0.333, "formation_energy_eV_per_atom": -0.989, "structure_is_from": "the Materials Project"}, {"formula": "LaRh2Si2", "space_group": "I4/mmm", "share_of_atoms": 0.139, "formation_energy_eV_per_atom": -1.129, "structure_is_from": "the Materials Project"}, {"formula": "LaIn2", "space_group": "Imma", "share_of_atoms": 0.083, "formation_energy_eV_per_atom": -0.67, "structure_is_from": "the Materials Project"}], "energy_above_that_mixture_meV_per_atom": 78}, "structure": {"cell": {"a": 7.467, "c": 4.507}, "sites": [["La", "3f", 0.4063, 0, 0], ["Rh", "1a", 0, 0, 0], ["In", "3g", 0.7613, 0, 0.5], ["Si", "2d", "1/3", "2/3", 0.5]], "relaxed_in": "r²SCAN", "before_relaxation": {"source": "a calculated one from the Alexandria database", "space_group": "P-62m", "cell": {"a": 7.488, "c": 4.495}, "sites": [["La", "3f", 0.4067, 0, 0], ["Rh", "1a", 0, 0, 0], ["In", "3g", 0.7593, 0, 0.5], ["Si", "2d", "1/3", "2/3", 0.5]]}}, "notes_on_the_results": {"notes": ["No lower state came from starting with parallel spins."]}, "run_times": {"relaxation_and_ground_state": ["The learned potential PET-MAD, first guess at the structure, which DFT may not use (9 atoms): 12 s on 4 vCPUs (AMD EPYC).", "r²SCAN single point, 5 runs (9 atoms): from 6 s (200 k-points, light settings) to 19 s (45 k-points, spin-polarised) on 4 vCPUs (AMD EPYC), summing to 69 s.", "r²SCAN relaxation (9 atoms, 200 k-points, 5 steps): 19 s on 4 vCPUs (AMD EPYC).", "r²SCAN single point with band energies (9 atoms, 243 k-points, bands at 116 k-points): 9 s on 16 vCPUs (AMD EPYC).", "Together these used 9.1 vCPU-minutes."]}}